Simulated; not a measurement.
{"formula": "TiAu2Zn6", "space_group": "C2/m", "property": "plasma frequency and Fermi velocity", "method": {"name": "r²SCAN", "program": "The DFT code and BoltzTraP2 26.3.1", "known_error": "In our tests on 28 metals, its plasma frequencies missed the measured ones by 13% in the median and were mostly too high, most of all in the magnets Fe and FeSn, at 1.7 and 2.6 times the measured."}, "notes": ["BoltzTraP2 interpolated the bands from 1067 irreducible k-points. The sums over the Fermi surface are at 300 K, without spin–orbit coupling. The plasma frequency is Drude's, unscreened. All electrons are taken to have one mean free path λ, which isn't calculated. Correlations that make electrons heavier are left out."], "values": {"plasma_frequency_eV": 5.16, "rms_fermi_velocity_1e5_m_per_s": 7.17, "resistivity_times_mean_free_path_1e-16_ohm_m2": 13.9, "lowest_plasma_frequency_eV": 4.97, "highest_plasma_frequency_eV": 5.39, "resistivity_times_mean_free_path_along_best_axis_1e-16_ohm_m2": 12.7, "resistivity_times_mean_free_path_along_worst_axis_1e-16_ohm_m2": 14.9}, "structure": {"cell": {"a": 7.563, "b": 4.394, "c": 8.412, "beta": 92.9}, "sites": [["Ti", "2a", 0, 0, 0], ["Au", "4i", 0.3216, 0, 0.833], ["Zn", "4i", 0.0123, 0, 0.3353], ["Zn", "4i", 0.3332, 0, 0.5206], ["Zn", "4i", 0.3438, 0, 0.162]], "relaxed_in": "r²SCAN", "starting_structure": "a calculated one from the Alexandria database"}, "ground_state": {"method": "r²SCAN", "program": "dft", "energy_above_hull_meV_per_atom": 69, "magnetic_order": "none"}, "notes_on_the_results": {"notes": ["The plasma frequency is 5.39 eV at 6° from c, 5.12 along b and 4.97 at 6° from the normal to the bc plane, with a root mean square of 5.16. On their own k-mesh, these sums have 0.31 states per eV and atom at the Fermi level.", "The resistivity times λ is 12.7 × 10⁻¹⁶ Ω m² at 5° from c, 14.2 along b and 14.9 at 5° from the normal to the bc plane, with a harmonic mean of 13.9."]}, "run_times": {"this_property": ["r²SCAN single point with band energies, 6 runs (9 atoms, 324 k-points): from 11 s (bands at 148 k-points) to 18 s (bands at 320 k-points) on 16 vCPUs (AMD EPYC), summing to 92 s.", "BoltzTraP2, band interpolation and Boltzmann transport, 3 runs (9 atoms, 8 bands): from 8 s (148 irreducible k-points) to 14 s (1,067 irreducible k-points) on 4 vCPUs (AMD EPYC), summing to 30 s.", "Together these used 27 vCPU-minutes."]}}